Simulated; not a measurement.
{"formula": "Zr2Cu2SnSiAs2", "space_group": "P-4m2", "property": "Mössbauer parameters", "of": {"nucleus": "119Sn"}, "method": {"name": "r²SCAN", "program": "dft", "known_error": "In our tests its isomer shifts missed 27 measured ones by 0.12 mm/s on average, and its splittings were typically a quarter off, and too large for tin(II)."}, "notes": ["The parameters are for atoms at rest. Velocities are for the γ ray of 23.87 keV. The splitting has the sign of eQVzz, for the excited level's tabulated quadrupole moment Q of −132 mb (Stone, IAEA, INDC(NDS)-0833, 2021).", "The isomer shift is against CaSnO₃ or SnO₂, from the density at the nucleus by a straight line that is fitted to the measured shifts of 27 sites. How well it ranks similar crystals hasn't been tested.", "Spin–orbit coupling is left out, which can move the gradients at and beside Sn. In our tests it moved some heavy elements' by next to nothing, and Bi's in Bi₂Se₃ by over half.", "The remaining notes are on the crystal's structure and ground state.", "r²SCAN puts grey tin, the reference for Sn, about 0.1 eV per atom too far below white tin, the metal (against the real difference in Mehl et al., arXiv:2010.07168). So a metal's formation energy can be about 0.1 eV too high for each Sn atom, as our fit to measured intermetallics also finds, with a wide scatter. That changes its energy above the hull only where elemental Sn is a competing phase."], "structure": {"cell": {"a": 3.773, "c": 9.708}, "sites": [["Zr", "2g", 0, 0.5, 0.2657], ["Cu", "1a", 0, 0, 0], ["Cu", "1b", 0.5, 0.5, 0], ["Sn", "1c", 0.5, 0.5, 0.5], ["Si", "1d", 0, 0, 0.5], ["As", "2g", 0, 0.5, 0.8294]], "relaxed_in": "r²SCAN", "starting_structure": "a calculated one from the Open Quantum Materials Database"}, "values": {"sites": {"Sn": {"isomer_shift_mm_per_s": 1.71, "quadrupole_splitting_mm_per_s": 1.62, "Vzz_1e21_V_per_m2": -19.6, "asymmetry": 0, "Vzz_axis": "along c"}}}, "ground_state": {"method": "r²SCAN", "program": "dft", "energy_above_hull_meV_per_atom": 111, "magnetic_order": "none"}, "notes_on_the_results": {"notes": ["By Löwdin's projections, Sn's valence shell holds 1.25 s and 2.77 p electrons, of which the p orbital along the axis of Vzz holds 1.13 electrons, and the two across it 0.82 each on average. These counts move charge from anions to cations, so they compare only between sites with like neighbours, and to about 0.03 electron. In our tests such counts followed large changes of a gradient, but not always those of about 10%. In a few test crystals an s electron was worth about +3.6 mm/s of shift, and a p electron −0.4."]}, "run_times": {"this_property": ["r²SCAN single point with electric field gradients (8 atoms, 2,700 k-points): 38 s on 16 vCPUs (Intel Xeon).", "r²SCAN single point with electric field gradients (8 atoms, 1,352 k-points): 1.8 min on 4 vCPUs (Intel Xeon).", "r²SCAN single point (8 atoms, 648 k-points): 69 s on 4 vCPUs (Intel Xeon).", "Together these used 22 vCPU-minutes."]}}